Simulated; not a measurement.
{"formula": "Ni6ZnGa5", "space_group": "Cmmm", "property": "orbital make-up of the electronic states", "method": {"name": "r²SCAN, with Löwdin's projections of the states", "program": "our DFT code", "known_error": "In our tests on 61 crystals, our DFT code and VASP agreed within 0.05 eV on a centre and 1 point on a share nine times in ten, but another choice of orbitals often changes a share by 10 to 60% of itself, and typically moves a centre by 0.1 eV, or by 0.3 for an early metal's d and 0.7 for a metal's p."}, "notes": ["Our DFT code projects the states on free atoms' orbitals, made orthogonal by Löwdin's method, and our own script averages over energy, so counts and shares are approximate.", "A shell's centre is the mean energy of the middle 80% of its filled states, over all its element's atoms, and its marks are the means around their 10% and 90% points. Its count includes its share of the bonds, so a formally empty shell has one too.", "In our tests against measurement (in arXiv:1505.05245 and arXiv:2007.11150), r²SCAN put the d states of Zn and Cd 1.6 to 3.2 eV too high.", "Energies are from the Fermi level, and states are counted down to −12 eV, or −17 for Zn 3d, Ga 4s and Ga 4p. A shell may have gaps between its marks, so its centre is a mean and needn't be a level. Weight in a distant band can pull a mark far out, and the centre too.", "Densities of states are of both spins, and are converged to about 5%, except beside narrow peaks and in dips. Those at the Fermi level are averaged over about 0.1 eV, so beside a steep edge they take in its tail.", "The rest of the states lies in shells that aren't named, such as most elements' outer s, or in no orbital, as between the atoms. Most metals' empty p shells aren't projected on, so their neighbours' counts and shares take in part of that weight."], "structure": {"cell": {"a": 4.067, "b": 12.216, "c": 5.732}, "sites": [["Ni", "4k", 0, 0, 0.2571], ["Ni", "8n", 0, 0.3302, 0.2499], ["Zn", "2b", 0.5, 0, 0], ["Ga", "2c", 0.5, 0, 0.5], ["Ga", "4i", 0, 0.1626, 0], ["Ga", "4j", 0, 0.1664, 0.5]], "relaxed_in": "r²SCAN", "starting_structure": "a calculated one from the Alexandria database"}, "values": {"filled_shells": {"Ni 3d": {"electrons_per_atom": 8.9, "centre_eV": -2.13, "lower_mark_eV": -3.8, "upper_mark_eV": -1.0}, "Zn 3d": {"electrons_per_atom": 9.9, "centre_eV": -7.69, "lower_mark_eV": -8.0, "upper_mark_eV": -7.0}, "Ga 4s": {"electrons_per_atom": 1.1, "centre_eV": -7.82, "lower_mark_eV": -10.9, "upper_mark_eV": -4.2}, "Ga 4p": {"electrons_per_atom": 2.5, "centre_eV": -4.68, "lower_mark_eV": -9.1, "upper_mark_eV": -1.3}}, "states_at_the_fermi_level_per_eV_per_atom": 0.44, "mean_states_per_eV_per_atom_in_ranges_from_the_fermi_level": {"−1.5 to 0 eV": 0.72, "−0.3 to 0 eV": 0.52, "0 to 0.3 eV": 0.39, "0 to 1.5 eV": 0.27}, "shares_at_the_fermi_level_percent": {"Ni 3d": 62, "Ga 4p": 25, "Ga 4s": 5, "the rest": 9}, "states_at_the_fermi_level_per_eV_per_atom_of_its_element": {"Ni 3d": 0.54, "Zn 3d": 0.012, "Ga 4s": 0.051, "Ga 4p": 0.26}}, "ground_state": {"method": "r²SCAN", "program": "our DFT code", "energy_above_hull_meV_per_atom": 29, "magnetic_order": "none"}, "notes_on_the_results": {"notes": ["Within 1.5 eV of the Fermi level the density of states, per eV and atom and averaged over about 0.1 eV, is highest (2.59) at the lower end of that range. Within 1.5 eV of the Fermi level it is lowest (0.18) at the upper end of that range."]}, "run_times": {"this_property": ["Our DFT code, r²SCAN single point with density of states (12 atoms, 486 k-points, 3,468-point k-mesh for the density of states): 48 s on 16 vCPUs (AMD EPYC)."]}}